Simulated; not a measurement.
{"formula": "LiAg2AsBr6", "space_group": "R3", "property": "refractive index and optical absorption", "method": {"name": "r²SCAN+rVV10 by independent particles, moved to HSE06's gap, without excitons, local fields, phonons or spin–orbit coupling", "program": "dft", "known_error": "In our tests on 54 crystals with direct gaps over 1.2 eV, it missed the refractive index measured below the gap by 3% on average, while Abbe numbers were about a quarter too high, and absorption near the edge was often only half the measured."}, "notes": ["The onsets share the error of HSE06's gap. In our tests on 80 compounds of Cu or Ag, HSE06 missed the measured gap by 0.35 eV on average, and was usually too narrow.", "The remaining notes are on the crystal's structure and ground state.", "r²SCAN+rVV10 puts Cu's and Ag's filled d levels too high, so such a compound's gap is typically 1 to 2 eV too narrow, and can close."], "values": {"refractive_index_at_long_wavelengths": 2.28, "electronic_permittivity": 5.22, "refractive_index_at_589_nm": 2.44, "refractive_index_at_589_nm_by_polarisation": {"across c": 2.44, "along c": 2.42}, "birefringence_at_long_wavelengths": 0.016, "birefringence_at_589_nm": 0.03, "abbe_number": 10, "onset_of_direct_absorption_at_1_per_μm_eV": 3.22, "onset_above_band_gap_eV": 0.2, "onset_of_direct_absorption_at_10_per_μm_eV": 3.53, "direct_absorption_at_589_nm_per_μm": 0, "efficiency_of_an_ideal_solar_cell_0.5_μm_thick_by_direct_absorption_percent": 2.6}, "structure": {"cell": {"a": 6.822, "c": 19.627}, "sites": [["Li", "3a", 0, 0, 0], ["Ag", "3a", 0, 0, 0.1669], ["Ag", "3a", 0, 0, 0.6668], ["As", "3a", 0, 0, 0.3438], ["Br", "9b", 0.0161, 0.3474, 0.0863], ["Br", "9b", 0.0237, 0.6843, 0.9276]], "relaxed_in": "r²SCAN+rVV10", "starting_structure": "a calculated one from the Alexandria database"}, "ground_state": {"method": "r²SCAN+rVV10", "program": "dft", "energy_above_hull_meV_per_atom": 39, "magnetic_order": "none"}, "notes_on_the_results": {"notes": ["Every transition is moved up by 0.84 eV, which makes the least direct gap 3.19 eV, as in HSE06. The band gap in HSE06 is 3.02 eV, and without phonons nothing is absorbed between the two.", "The transition across r²SCAN+rVV10's least direct gap, at Γ, is weak: its Kane energy 2|p|²/m is 0.48 eV, as a mean over polarisations (0.72 across c and 0.00 along c). That is summed over the 2 transitions within about 0.03 eV of the lowest. The first transition at that point whose mean Kane energy is 1 eV or more lies 1.37 eV higher.", "The polarisations' onsets lie close together: their spread, from where one reaches 1 per μm to where all do, is 0.07 eV.", "Up to 10 eV, the mean ε₂, smoothed by 0.1 eV, has peaks of 7.4 at 4.1 eV and 6.2 at 5.9 eV.", "Sunlight (AM1.5G) offers 1.7 mA/cm² above the band gap of 3.02 eV, of which a film 500 nm thick on a mirror, with no reflection at its front, absorbs 1.0 by direct transitions. With only the radiative loss of a perfect absorber with that gap, a film's efficiency would be 2.6%."]}, "run_times": {"this_property": ["HSE06 single point with band energies (10 atoms, 50 k-points, bands at 2 k-points): 53 s on 16 vCPUs (Intel Xeon).", "r²SCAN+rVV10 single point with independent-particle optics (10 atoms, 4×4×4 k-mesh, 97 bands, k·p interpolation between the k-points): 56 s on 4 vCPUs (Intel Xeon).", "r²SCAN+rVV10 single point with independent-particle optics (10 atoms, 4×4×4 k-mesh, 1 k-point for the optics, 19 empty bands): 65 s on 4 vCPUs (Intel Xeon).", "Together these used 22 vCPU-minutes."]}}